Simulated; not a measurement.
{"formula": "CsRbBiF6", "space_group": "P-31c", "property": "electric field gradients and quadrupole couplings", "method": {"name": "r²SCAN", "program": "dft", "known_error": "In our tests on 74 crystals, none a known magnet or with a U, 83 quadrupole couplings lay typically 10% from the measured ones, but small ones can be far off, and in four salts with nearly degenerate d orbitals Fe's Mössbauer splittings were mostly 1.6 to 3 times too large."}, "notes": ["The gradients are for atoms at rest. Vzz is the tensor's principal value of largest size. A coupling is the size of eQVzz/h, for the isotope's tabulated quadrupole moment Q (Stone, IAEA, INDC(NDS)-0833, 2021, and for Bi arXiv:2503.19488). The gradients are calculated with harder PAW data than usual, which can change the gradients at elements other than Bi by about a tenth.", "Spin–orbit coupling is left out, which can move the gradients at and beside Bi. In our tests it moved some heavy elements' by next to nothing, and Bi's in Bi₂Se₃ by over half.", "The gradients are those of the magnetic state, whose order, uneven filling of the orbitals or slight distortion can give a site a gradient or an asymmetry that the structure's symmetry forbids. Where it makes a site's atoms differ, the largest is given. An NQR line leaves out the hyperfine field of that order, which would split it.", "The remaining notes are on the crystal's structure and ground state.", "r²SCAN can choose the wrong magnetic order, or give one to a crystal that really has none."], "caution": "The crystal's structure or ground state is in some doubt; see the notes after the results.", "structure": {"cell": {"a": 6.892, "c": 10.724}, "sites": [["Cs", "2b", 0, 0, 0], ["Rb", "2c", "1/3", "2/3", 0.25], ["Bi", "2d", "2/3", "1/3", 0.25], ["F", "12i", 0.0721, 0.4092, 0.6404]], "relaxed_in": "r²SCAN", "starting_structure": "a calculated one from the Alexandria database"}, "values": {"sites": {"Cs": {"Vzz_1e21_V_per_m2": 5.43, "asymmetry": 0.0, "isotope": "133Cs", "quadrupole_coupling_size_MHz": 0.451, "highest_NQR_line_MHz": 0.097}, "Rb": {"Vzz_1e21_V_per_m2": 4.22, "asymmetry": 0.0, "isotope": "87Rb", "quadrupole_coupling_size_MHz": 13.6, "highest_NQR_line_MHz": 6.81}, "Bi": {"Vzz_1e21_V_per_m2": 7.42, "asymmetry": 0.0, "Vzz_axis": "along c", "isotope": "209Bi", "quadrupole_coupling_size_MHz": 75.7, "highest_NQR_line_MHz": 12.6}, "F": {"Vzz_1e21_V_per_m2": 11.2, "asymmetry": 0.03}}}, "ground_state": {"method": "r²SCAN", "program": "dft", "energy_above_hull_meV_per_atom": 74, "magnetic_order": "ferromagnetic", "kind_of_order_is_decided_in_this_method": false}, "notes_on_the_results": {"notes": ["By Löwdin's projections, Bi's p orbital along the axis of Vzz holds 0.43 electrons, and the two across it 0.45 each on average. These counts move charge from anions to cations, so they compare only between sites with like neighbours, and to about 0.03 electron. In our tests an imbalance of under 0.2 electron followed the gradient poorly.", "The remaining notes are on the crystal's structure and ground state.", "The magnetic order is undecided, since a rougher run with opposed spins, which are slight within the atomic spheres, ended near or below parallel spins and wasn't followed up.", "In r²SCAN, a gap as narrow as this crystal's is often half the real one, or less.", "By the formula's charges, its Bi has a partly filled s shell, so in the real crystal those ions may split into two valences, and have no moments. In our tests the lowest forms of BaBiO₃, SrBiO₃ and BiO₂ had two Bi sites and no moments."]}, "run_times": {"this_property": ["r²SCAN single point with electric field gradients (18 atoms, 144 k-points, spin-polarised, 800 eV cutoff): 30 s on 16 vCPUs (AMD EPYC).", "r²SCAN single point (18 atoms, 144 k-points, spin-polarised): 15 s on 16 vCPUs (AMD EPYC).", "Together these used 12 vCPU-minutes."]}}